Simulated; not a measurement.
{"formula": "Ba3FeSbO7", "space_group": "I4mm", "property": "pair of antisites", "of": {"defect": "Fe and Sb on each other's sites", "charge": 0}, "method": {"name": "r²SCAN+U (U = 2.5 eV on Fe) supercell, relaxed in a fixed cell", "program": "dft", "known_error": "It wasn't checked against measurement; in our tests larger cells changed it by up to 0.52 eV, and may change it by more where the two atoms aren't neighbours or leave their sites."}, "notes": ["Two nearby atoms of unlike elements, from among Ba, Fe and Sb, were exchanged in an antiferromagnetic supercell of 96 atoms that repeats every 11.4 Å, and all atoms were relaxed in the fixed cell.", "Only the neutral defect was calculated, though in a crystal with a gap a charged one may cost less.", "An element's sites are numbered in the order in which the structure lists them.", "The values leave out spin–orbit coupling.", "The remaining notes are on the crystal's structure and ground state.", "In our tests on oxides, the gap in r²SCAN with a U missed measured ones by 0.5 eV on average, and was about as often too wide as too narrow.", "r²SCAN+U can choose the wrong magnetic order, or give one to a crystal that really has none."], "caution": "Some of these results are doubtful; see the notes after them.", "structure": {"cell": {"a": 4.035, "c": 22.275}, "sites": [["Ba", "2a", 0, 0, 0], ["Ba", "2a", 0, 0, 0.1688], ["Ba", "2a", 0, 0, 0.37], ["Fe", "2a", 0, 0, 0.574], ["Sb", "2a", 0, 0, 0.777], ["O", "2a", 0, 0, 0.486], ["O", "2a", 0, 0, 0.6914], ["O", "2a", 0, 0, 0.8661], ["O", "4b", 0, 0.5, 0.0839], ["O", "4b", 0, 0.5, 0.2811]], "relaxed_in": "r²SCAN+U (U = 2.5 eV on Fe)", "starting_structure": "a calculated one, made by putting other elements into a structure from the Materials Project or the Crystallography Open Database and relaxing it with the learned potential PET-OMat"}, "values": {"energy_to_exchange_two_nearby_atoms_eV": -0.88}, "ground_state": {"method": "r²SCAN+U", "program": "dft", "energy_above_hull_meV_per_atom": 2, "magnetic_order": "antiferromagnetic"}, "notes_on_the_results": {"notes": ["The cheapest pair is Fe–Sb (4.52 Å), whose exchange takes −0.88 eV. Since that is below zero, the crystal is lower with some atoms exchanged than in this order.", "The mean distance to the atoms that were nearest to each site goes from 2.02 to 2.01 Å with Sb on Fe's site (5 O) and from 1.99 to 2.07 Å with Fe on Sb's site (6 O, which end at 2.03 to 2.22 Å). The only distance that shortens by 0.4 Å or more, to under 3.6 Å, is O–Sb, from 2.61 to 2.03 Å.", "The exchanged atoms' moments: Fe +4.0 μB, against +3.8 on its own site. Each is counted in a sphere whose size follows the atom's shortest bond, so part of a change can come from that. The crystal's gap in r²SCAN+U is 1.63 eV, and the swap leaves no level deep in it, and no free electrons or holes.", "With a U, electrons can settle in several states. Those beside the swap weren't fully searched, and no start moved an electron between atoms, so a lower state may have been missed.", "A learned potential (PET-OMat) gave DFT its first guess, and found no other low minimum by pushing the atoms around this pair, leaving aside any in which it goes back. Further pairs were relaxed only with that potential, which puts Ba1–Sb (4.97 Å), Ba3–Fe (4.54 Å), Ba3–Sb (3.53 Å) and 3 more higher, though it can misrank them."]}, "run_times": {"this_property": ["The learned potential PET-OMat, relaxations of a supercell with an antisite pair (96 atoms, 7 defect positions): 63 s on 16 vCPUs (Intel Xeon).", "r²SCAN+U relaxation in a fixed cell, 2 runs (96 atoms, 4 k-points, spin-polarised): 77 s (7 steps) and 86 s (6 steps) on 16 vCPUs (Intel Xeon).", "r²SCAN+U single point, 2 runs (96 atoms, spin-polarised): 36 s (4 k-points) and 2.0 min (12 k-points) on 16 vCPUs (Intel Xeon).", "r²SCAN+U single point, 2 runs (24 atoms, spin-polarised): 28 s (16 k-points) and 63 s (48 k-points) on 4 vCPUs (Intel Xeon).", "Together these used 1.8 vCPU-hours.", "Its runs, timed or not, include those on the perfect crystal."]}}